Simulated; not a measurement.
{"material": "amorphous In₆₂Sn₃₈ oxide", "family": "amorphous oxide semiconductors", "design": {"base": "In", "second": "Sn", "second_percent": 38, "third": null, "third_percent": 0, "fourth": null, "fourth_percent": 0}, "nominal_atomic_percent": {"In": 23.05, "O": 62.83, "Sn": 14.13}, "method": "One cell of this glass, which learned potentials quenched from the melt and DFT then relaxed. One cell's values scatter about the glass's. Springs kept the hot anions from pairing. So fast a quench leaves more disorder than a real glass has, and the composition may really crystallise or unmix. VASP then calculated the cells in r²SCAN+rVV10 at one k-point, without spin. A cell counts as relaxed if no force is over 0.15 eV/Å. A learned potential proposes how the ions follow a strain or a field, and directions in which it slides are pinned. That can leave one cell's modulus a fifth too high. The moduli are Voigt's averages, an upper bound. Neighbours are counted within 1.32 times the cation's usual distance to its three nearest anions, and their means are over the cations. The mean bond length averages each kind of bond's median. The formation energy is from the elements' crystals and molecules, whose runs had their own cutoff and k-meshes, with no correction. The electrons' responses are plain r²SCAN's. The spectrum is of independent electrons on a finer mesh, with the empty bands raised by HSE06's shift. Tauc's line is fitted where α is 30,000 to 200,000 per cm, and no gap is given where it ends well below the cells' lowest transitions. The index is at 633 nm, from ε∞ in a finite field, with that spectrum's dispersion.", "check_against_measurements": {"summary": "Against measurements on dense films and bulk glasses of oxides and oxynitrides, this method's mean error, and its root-mean-square error in a change, were: density 1% low and 5% (45 cases); Young's modulus 18% low and 21% (29 cases); index 1% high and 3% (34 cases); dielectric constant κ 3% low and 37% (76 cases); Tauc gap 13% low and 23% (31 cases, and 1 with no value). Over amorphous materials of all sorts, they were 1% high and 2% for 50 bond lengths, and 1% high and 13% for 53 coordination numbers. No formation energy or thermal conductivity was compared.", "properties": {"density": {"bar": "met", "least_change_taken_as_resolved": "12%"}, "Young's modulus": {"bar": "missed, with an error in a change of 21% (23% among films), against a bar of 11% and 64% for predicting no change", "least_change_taken_as_resolved": "26%"}, "refractive index": {"bar": "missed, with an error in a change of 4.1% among films, against a bar of 3.5% and 19% for predicting no change", "least_change_taken_as_resolved": "7%"}, "dielectric constant κ": {"bar": "missed, with an error in a change of 37% (45% among films), against a bar of 15% and 90% for predicting no change", "least_change_taken_as_resolved": "57%"}, "mean bond length": {"bar": "missed, with an error in a change of 2.7% among films, against a bar of 2% and 22% for predicting no change", "least_change_taken_as_resolved": "4%"}, "mean coordination number": {"bar": "missed, with an error in a change of 13% (15% among films), against a bar of 10% and 69% for predicting no change", "least_change_taken_as_resolved": "17%"}}}, "atoms_in_the_cell": {"In": 22, "O": 61, "Sn": 14}, "density_g_per_cm3": 6.883, "youngs_modulus_gpa": 110.476, "mean_coordination": 5.778, "mean_bond_length_angstrom": 2.122, "formation_energy_ev_per_atom": -1.78, "bulk_modulus_gpa": 104.755, "shear_modulus_gpa": 41.713, "failures": [], "structure_from_the_learned_potential": {"cubic_cell_side_angstrom": 10.777, "positions_angstrom": {"In": [[1.529, 1.35, 6.299], [0.19, 6.46, 10.142], [5.419, 6.507, 5.241], [0.351, 4.555, 2.283], [3.097, 4.295, 3.863], [6.651, 0.192, 0.803], [1.742, 7.618, 2.049], [8.894, 1.561, 3.852], [3.447, 2.469, 0.988], [9.807, 9.765, 5.538], [7.413, 2.923, 8.62], [8.766, 3.382, 0.734], [5.195, 7.191, 1.908], [6.671, 9.681, 3.861], [6.653, 10.13, 6.9], [4.804, 8.266, 9.449], [4.413, 1.248, 4.455], [1.186, 1.34, 3.022], [10.233, 4.284, 6.828], [8.148, 6.505, 3.291], [0.568, 3.134, 9.377], [4.159, 0.901, 8.894]], "O": [[5.356, 2.613, 8.846], [2.432, 9.057, 0.633], [5.279, 9.996, 8.431], [10.036, 2.56, 2.368], [8.316, 10.022, 10.485], [10.534, 7.474, 1.201], [3.813, 5.187, 8.214], [0.843, 7.775, 6.749], [0.116, 9.152, 9.477], [5.706, 2.232, 5.815], [7.914, 10.752, 5.18], [1.274, 8.385, 4.074], [8.67, 9.179, 7.453], [1.724, 5.873, 3.251], [1.958, 3.295, 2.304], [2.195, 0.847, 1.232], [2.893, 7.843, 8.535], [2.526, 3.297, 10.056], [0.999, 5.433, 8.556], [10.709, 0.673, 4.563], [3.714, 8.308, 2.871], [7.083, 2.228, 0.92], [3.426, 1.865, 7.194], [4.582, 0.765, 0.23], [2.423, 10.159, 6.298], [6.616, 7.264, 8.908], [1.219, 5.297, 5.789], [5.439, 0.124, 2.663], [5.322, 9.05, 0.658], [5.035, 10.06, 5.245], [0.022, 10.671, 7.234], [8.089, 10.315, 2.415], [7.421, 4.372, 10.124], [0.913, 2.936, 7.34], [7.074, 5.409, 4.708], [7.2, 2.776, 3.529], [2.286, 10.737, 9.13], [2.118, 6.162, 0.382], [2.446, 2.255, 4.643], [9.038, 2.968, 5.586], [2.895, 10.676, 3.515], [4.761, 3.988, 0.554], [3.561, 7.336, 5.776], [6.365, 7.684, 3.571], [7.784, 0.87, 8.149], [10.491, 4.467, 0.287], [10.56, 1.144, 9.966], [9.362, 6.14, 6.405], [7.771, 7.568, 1.269], [9.397, 8.087, 4.368], [4.186, 4.702, 5.621], [4.879, 5.383, 2.969], [6.619, 4.311, 7.182], [4.482, 2.711, 2.914], [5.032, 6.488, 10.708], [7.56, 5.05, 1.751], [6.674, 7.911, 6.306], [10.771, 10.239, 1.652], [9.406, 3.47, 8.619], [9.039, 6.746, 9.365], [9.907, 5.508, 3.665]], "Sn": [[8.131, 7.217, 7.537], [0.2, 6.803, 4.861], [3.812, 10.132, 1.669], [3.102, 9.045, 4.776], [9.38, 10.626, 8.817], [3.514, 5.098, 10.22], [1.54, 9.291, 7.903], [6.031, 3.759, 2.139], [1.08, 10.496, 10.766], [4.618, 3.487, 7.176], [7.178, 3.58, 5.381], [7.375, 6.269, 10.499], [9.22, 9.057, 1.27], [2.321, 6.283, 7.217]]}}, "structure_relaxed_by_dft": {"cubic_cell_side_angstrom": 10.76, "positions_angstrom": {"In": [[1.517, 1.347, 6.287], [0.191, 6.481, 10.11], [5.41, 6.496, 5.222], [0.351, 4.563, 2.264], [3.084, 4.292, 3.857], [6.64, 0.194, 0.799], [1.742, 7.61, 2.05], [8.877, 1.532, 3.823], [3.445, 2.463, 0.984], [9.796, 9.742, 5.528], [7.393, 2.92, 8.618], [8.755, 3.378, 0.72], [5.194, 7.18, 1.904], [6.657, 9.663, 3.865], [6.634, 10.114, 6.892], [4.787, 8.256, 9.437], [4.395, 1.256, 4.478], [1.178, 1.355, 3.015], [10.237, 4.263, 6.81], [8.142, 6.488, 3.289], [0.561, 3.131, 9.376], [4.141, 0.905, 8.871]], "O": [[5.336, 2.617, 8.841], [2.432, 9.043, 0.629], [5.252, 9.977, 8.408], [10.023, 2.556, 2.355], [8.306, 9.995, 10.476], [10.512, 7.456, 1.215], [3.816, 5.178, 8.2], [0.833, 7.762, 6.732], [0.119, 9.109, 9.471], [5.722, 2.237, 5.812], [7.902, 10.733, 5.184], [1.266, 8.38, 4.074], [8.655, 9.152, 7.444], [1.725, 5.873, 3.245], [1.956, 3.305, 2.278], [2.185, 0.85, 1.225], [2.884, 7.83, 8.519], [2.529, 3.284, 10.025], [1.007, 5.433, 8.537], [10.693, 0.662, 4.555], [3.712, 8.299, 2.872], [7.075, 2.223, 0.919], [3.449, 1.839, 7.13], [4.574, 0.763, 0.222], [2.408, 10.138, 6.292], [6.592, 7.254, 8.882], [1.231, 5.282, 5.77], [5.437, 0.124, 2.661], [5.318, 9.037, 0.657], [5.019, 10.044, 5.249], [0.012, 10.655, 7.231], [8.086, 10.312, 2.426], [7.387, 4.368, 10.111], [0.935, 2.929, 7.35], [7.063, 5.389, 4.691], [7.193, 2.763, 3.531], [2.275, 10.724, 9.112], [2.115, 6.162, 0.378], [2.416, 2.273, 4.631], [9.055, 2.944, 5.57], [2.886, 10.669, 3.511], [4.756, 3.989, 0.564], [3.552, 7.323, 5.77], [6.357, 7.669, 3.566], [7.753, 0.863, 8.147], [10.475, 4.476, 0.273], [10.531, 1.133, 9.956], [9.354, 6.121, 6.388], [7.75, 7.553, 1.261], [9.373, 8.077, 4.336], [4.172, 4.704, 5.617], [4.867, 5.379, 2.972], [6.624, 4.323, 7.176], [4.475, 2.702, 2.923], [5.019, 6.476, 10.692], [7.564, 5.031, 1.757], [6.654, 7.901, 6.284], [10.759, 10.223, 1.661], [9.386, 3.461, 8.605], [9.021, 6.726, 9.34], [9.898, 5.485, 3.668]], "Sn": [[8.109, 7.193, 7.511], [0.198, 6.79, 4.855], [3.808, 10.122, 1.67], [3.097, 9.035, 4.772], [9.354, 10.602, 8.803], [3.508, 5.089, 10.203], [1.528, 9.271, 7.891], [6.024, 3.75, 2.148], [1.075, 10.476, 10.75], [4.62, 3.484, 7.161], [7.2, 3.574, 5.382], [7.359, 6.264, 10.469], [9.204, 9.041, 1.294], [2.327, 6.267, 7.197]]}}, "run_times": ["melt and quench on the learned potential PET-MAD-S 1.6 (with VASP's single points, to correct its pressure), 6 runs (97 to 102 atoms): 2,914 to 6,738 s each on 16 vCPUs (AMD EPYC).", "r²SCAN+rVV10 relaxation in VASP, 6 runs (97 to 102 atoms): 578 to 2,314 s each on 16 vCPUs (AMD EPYC).", "r²SCAN response to a field in VASP, 4 runs (97 to 102 atoms): 1,902 to 4,080 s each on 16 vCPUs (AMD EPYC, Intel Xeon).", "r²SCAN+rVV10 force constants in VASP, 4 runs (97 to 102 atoms): 699 to 1,230 s each on 16 vCPUs (AMD EPYC).", "r²SCAN+rVV10 elastic constants in VASP, 6 runs (97 to 102 atoms): 1,122 to 2,299 s each on 16 vCPUs (AMD EPYC, Intel Xeon).", "HSE06 levels in VASP, 4 runs (97 to 102 atoms): 212 to 352 s each on 16 vCPUs (AMD EPYC, Intel Xeon).", "r²SCAN optical spectrum in VASP, 4 runs (97 to 102 atoms): 1,245 to 2,155 s each on 16 vCPUs (AMD EPYC, Intel Xeon)."]}